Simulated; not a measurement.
{"formula": "ErAu2", "space_group": "I4/mmm", "property": "relaxed structure and ground state", "method": {"name": "HSEsol", "program": "our DFT code", "in_general": "The crystal is relaxed with density functional theory in our DFT code, a plane-wave PAW code, using HSEsol, a hybrid of PBEsol with a quarter of exact exchange at short range, with spin. DFT starts from a learned potential's guess (PET-MAD or PET-OMat) where that lies near the starting structure, and from the starting structure too where the guess goes far. A few collinear magnetic orders are tried wherever a moment survives, and the relaxation keeps the starting symmetry unless such an order lowers it. All this is at 0 K, for perfectly ordered crystals, without zero-point energy, spin–orbit coupling, a Hubbard U or long-range dispersion forces. Here r²SCAN relaxes each crystal first and searches its magnetic orders. HSEsol then relaxes it again on a coarser k-mesh, and its energy is corrected to the usual mesh by the change that r²SCAN shows between the two. In HSE06, where we tested it, that leaves an error of about 2 meV per atom in an insulator, and up to 20 in a metal. Where both functionals give a crystal no moments and a gap of over 0.15 eV, and r²SCAN shows that the coarser mesh displaces its structure, that is corrected in the same way.", "caveats": ["Holding 4f in the core can leave false steps in formation energy against La and Lu, which keep it in the valence. We haven't measured them in HSEsol. A frozen 4f shell overstates the lanthanides' contraction. In our r²SCAN tests against measured cells, insulators' volumes were typically 2% too large with Pr or Nd and 1 to 2% too small with Dy to Tm, against 0.5% too large with Y, La or Lu.", "HSEsol keeps HSE06's screening length, which HSE06's authors chose partly by its agreement with 13 solids' measured band gaps.", "Our PAW files hold the 4f electrons of Er in the core, as those of a trivalent ion, so its 4f moments and levels are left out unless a method treats that shell by name."]}, "notes": ["Er is calculated as trivalent, with its 4f electrons held in the core, so their moment and levels are left out. Its PAW file is pslibrary's, regenerated by Quantum ESPRESSO 7.5's atomic code with an added f projector that was set by agreement with VASP.", "Holding 4f in the core can leave false steps in formation energy against La and Lu, which keep it in the valence. We haven't measured them in HSEsol. A frozen 4f shell overstates the lanthanides' contraction. In our r²SCAN tests against measured cells, insulators' volumes were typically 2% too large with Pr or Nd and 1 to 2% too small with Dy to Tm, against 0.5% too large with Y, La or Lu.", "HSEsol began from r²SCAN's result, and ran on a coarser k-mesh. Its energy is corrected to the usual mesh by the change that r²SCAN shows between the two, which in a metal leaves it uncertain by 5 to 20 meV per atom."], "structure": {"cell": {"a": 3.644, "c": 8.87}, "sites": [["Er", "2a", 0, 0, 0], ["Au", "4e", 0, 0, 0.3344]], "relaxed_in": "HSEsol", "starting_structure": "a measured one from the Crystallography Open Database", "before_relaxation": {"space_group": "I4/mmm", "cell": {"a": 3.662, "c": 8.92}, "sites": [["Er", "2a", 0, 0, 0], ["Au", "4e", 0, 0, 0.333]]}}, "values": {"volume_Å3_per_atom": 19.63, "density_g_per_cm3": 15.82, "band_gap_eV": 0.0, "magnetic_order_without_4f_moments": "none"}, "measured": ["Measured at an unlisted temperature: a = 3.662 Å and c = 8.920 Å (Atoji, The Journal of Chemical Physics, 1972; COD 1510393). The relaxed volume is 1.5% smaller. In the measured cell, the relaxed fractional coordinates put every atom within 0.02 Å of its measured place."], "notes_on_the_results": {"notes": ["Relaxed ErAu₂: space group I4/mmm, 3 atoms in the primitive cell, 19.63 Å³ per atom, 15.82 g/cm³", "Neighbours: Er has 10 Au at 2.97 Å and 4 Er at 3.64 Å. Au has 5 Au (1 at 2.94 and 4 at 2.98 Å) and 5 Er at 2.97 Å.", "Formation energy: −0.935 eV per atom, from hcp Er (space group P6_3/mmc) and fcc Au (space group Fm-3m).", "Magnetism: no moments. Er's 4f moment is left out, since its 4f electrons are held in the core. No lower state with moments came from a search in r²SCAN.", "r²SCAN had relaxed the crystal to 20.22 Å³ per atom.", "Band gap (HSEsol): none, so it is a metal."]}, "run_times": {"this_calculation": ["Our DFT code, r²SCAN single point, 6 runs (3 atoms): from 5 s (147 k-points, spin-polarised) to 15 s (3,888 k-points) on 4 vCPUs (Intel Xeon), summing to 41 s.", "Our DFT code, r²SCAN relaxation (3 atoms, 600 k-points, 7 steps): 9 s on 4 vCPUs (Intel Xeon).", "Our DFT code, r²SCAN relaxation (3 atoms, 3,888 k-points, 6 steps): 13 s on 16 vCPUs (Intel Xeon).", "Our DFT code, HSEsol relaxation (3 atoms, 432 k-points, 5 steps): 2.7 min on 16 vCPUs (Intel Xeon).", "Together these used 50 vCPU-minutes."]}}